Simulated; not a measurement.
{"formula": "HgBiAs", "space_group": "Cmcm", "property": "electric field gradients and quadrupole couplings", "method": {"name": "r²SCAN+rVV10", "program": "dft", "known_error": "These runs use's own PAW data, which differ from the ground state's."}, "notes": ["Spin–orbit coupling is left out, which can move the gradients at and beside Hg and Bi. In our tests it moved some heavy elements' by next to nothing, and Bi's in Bi₂Se₃ by over half.", "We haven't compared a gradient at Hg with measurement, so the known error doesn't cover it."], "caution": "Some of these results are doubtful; see the notes after them.", "structure": {"cell": {"a": 4.129, "b": 12.895, "c": 5.956}, "sites": [["Hg", "4c", 0, 0.0192, 0.25], ["Bi", "4c", 0, 0.3315, 0.25], ["As", "4c", 0, 0.6773, 0.25]], "relaxed_in": "r²SCAN+rVV10", "starting_structure": "a calculated one from the Alexandria database"}, "values": {"sites": {"Hg": {"Vzz_1e21_V_per_m2": 10.7, "asymmetry": 0.55, "isotope": "201Hg", "quadrupole_coupling_size_MHz": 100, "highest_NQR_line_MHz": 52.6}, "Bi": {"Vzz_1e21_V_per_m2": 24.9, "asymmetry": 0.52, "Vzz_axis": "along c (towards a neighbouring As)", "isotope": "209Bi", "quadrupole_coupling_size_MHz": 254, "highest_NQR_line_MHz": 41.4}, "As": {"Vzz_1e21_V_per_m2": -2.74, "asymmetry": 0.47, "isotope": "75As", "quadrupole_coupling_size_MHz": 20.6, "highest_NQR_line_MHz": 10.6}}}, "ground_state": {"method": "r²SCAN+rVV10", "program": "dft", "energy_above_hull_meV_per_atom": 74, "magnetic_order": "none"}, "notes_on_the_results": {"notes": ["The gradients are for atoms at rest. Vzz is the tensor's principal value of largest size. A coupling is the size of eQVzz/h, for the isotope's tabulated quadrupole moment Q (Stone, IAEA, INDC(NDS)-0833, 2021, and for Bi arXiv:2503.19488).", "By Löwdin's projections in the DFT code, Bi's p orbital along the axis of Vzz holds 0.86 electrons, and the two across it 1.03 each on average. These counts move charge from anions to cations, so they compare only between sites with like neighbours, and to about 0.03 electron. In our tests an imbalance of under 0.2 electron followed the gradient poorly.", "At Hg and As, a coarser mesh of k-points may change the gradient by up to a quarter, or by 0.04 × 10²¹ V/m² where it is small."]}, "run_times": {"this_property": ["r²SCAN+rVV10 single point with electric field gradients (6 atoms, 2,700 k-points): 60 s on 4 vCPUs (Intel Xeon).", "r²SCAN+rVV10 single point with electric field gradients on a coarser k-mesh as a check (6 atoms, 1,280 k-points): 1.9 min on 4 vCPUs (Intel Xeon).", "r²SCAN+rVV10 single point (6 atoms, 560 k-points): 26 s on 4 vCPUs (AMD EPYC).", "Together these used 13 vCPU-minutes."]}}